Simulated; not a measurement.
{"formula": "C4H4Li2O6", "space_group": "Cc", "property": "electronic permittivity and Born charges", "method": {"name": "HSE06 perturbation theory, with the ions held, on the structure from r²SCAN+rVV10", "program": "dft", "known_error": "In our tests of HSE06 on 19 crystals without moments, the electronic permittivity was typically 2% from the measured one, and at worst 35% too low, but no tested crystal was molecular or hydrogen-bonded."}, "notes": ["The indices and the reflectance, at normal incidence, hold well below the gap and above the vibrations, and the polarisability is by Clausius and Mossotti's relation. A single permittivity is a mean over directions, and the single index and the reflectance follow from the mean electronic permittivity. The principal indices are listed lowest first, and the birefringence is their spread.", "Tensors have x along a and y in the plane of a and b, and a Born tensor is that of the atom at its site's listed position, with a row for each direction of the field. An element's sites are numbered in the structure's order.", "The structure's stability wasn't tested in HSE06.", "The remaining notes are on the crystal's structure and ground state.", "The gap in r²SCAN+rVV10 is typically 20 to 30% too narrow, by our tests."], "values": {"electronic_permittivity": 2.37, "refractive_index": 1.54, "principal_refractive_indices": [1.48, 1.549, 1.589], "birefringence": 0.108, "reflectance_below_the_gap": 0.045, "electronic_polarisability_Å3_per_formula_unit": 10.7, "electronic_permittivity_tensor": [[2.49, 0, 0.1], [0, 2.4, 0], [0.1, 0, 2.22]], "born_charges_e": [{"site": "Li1", "mean": 1.09, "tensor": [[0.85, -0.09, 0.04], [-0.05, 1.37, -0.05], [-0.04, -0.16, 1.05]]}, {"site": "Li2", "mean": 1.11, "tensor": [[1.21, -0.24, 0.06], [-0.28, 1.05, -0.02], [0.15, -0.06, 1.06]]}, {"site": "H1", "mean": 0.75, "tensor": [[0.93, -0.97, -0.03], [-0.53, 0.99, -0.08], [0.04, -0.11, 0.33]]}, {"site": "H2", "mean": 0.71, "tensor": [[1.54, -0.07, -0.11], [-0.48, 0.25, 0], [-0.15, -0.01, 0.35]]}, {"site": "H3", "mean": 0.03, "tensor": [[0.08, -0.06, 0.08], [0.02, -0.04, -0.04], [0.02, 0, 0.04]]}, {"site": "H4", "mean": 0.04, "tensor": [[-0.02, -0.06, -0.01], [0, 0.09, 0.03], [0, 0.01, 0.07]]}, {"site": "C1", "mean": 1.62, "tensor": [[1.4, -0.31, 0.46], [-0.13, 2.47, 0.48], [0.76, 0.46, 0.98]]}, {"site": "C2", "mean": 0.46, "tensor": [[0.93, -0.13, 0.59], [-0.08, 0.04, 0.11], [0.45, 0.17, 0.4]]}, {"site": "C3", "mean": 0.39, "tensor": [[0.04, -0.39, -0.54], [-0.27, 0.8, 0.19], [-0.28, 0.28, 0.32]]}, {"site": "C4", "mean": 1.55, "tensor": [[2.29, -0.5, 0.32], [-0.32, 1.48, -0.7], [0.12, -1.01, 0.88]]}, {"site": "O1", "mean": -1.4, "tensor": [[-1.48, 0.34, 0], [0.67, -1.99, -0.02], [0, -0.09, -0.73]]}, {"site": "O2", "mean": -1.33, "tensor": [[-1.16, 0.18, -0.32], [0.46, -1.65, 0.45], [-0.56, 0.49, -1.17]]}, {"site": "O3", "mean": -1.4, "tensor": [[-2.29, 0.23, -0.07], [-0.15, -1.15, -0.09], [-0.14, -0.13, -0.77]]}, {"site": "O4", "mean": -1.19, "tensor": [[-1.71, -0.42, -0.31], [-0.24, -0.98, -0.03], [-0.38, 0.05, -0.87]]}, {"site": "O5", "mean": -1.12, "tensor": [[-1.4, 0.36, 0.14], [0.51, -1.13, -0.21], [0.13, -0.31, -0.83]]}, {"site": "O6", "mean": -1.31, "tensor": [[-1.22, 0.55, -0.3], [0.22, -1.6, 0.46], [-0.13, 0.75, -1.11]]}]}, "structure": {"cell": {"a": 9.644, "b": 5.346, "c": 11.136, "beta": 93.75}, "sites": [["Li", "4a", 0, 0.0352, 0], ["Li", "4a", 0.2178, 0.4008, 0.1416], ["H", "4a", 0.1855, 0.084, 0.7068], ["H", "4a", 0.2454, 0.278, 0.4254], ["H", "4a", 0.3162, 0.1074, 0.9201], ["H", "4a", 0.4119, 0.1742, 0.724], ["C", "4a", 0.0331, 0.4762, 0.4408], ["C", "4a", 0.379, 0.0145, 0.2484], ["C", "4a", 0.3874, 0.0341, 0.3875], ["C", "4a", 0.4773, 0.2034, 0.1978], ["O", "4a", 0.0771, 0.2564, 0.4284], ["O", "4a", 0.1003, 0.3506, 0.9946], ["O", "4a", 0.1056, 0.341, 0.7152], ["O", "4a", 0.2436, 0.0694, 0.2016], ["O", "4a", 0.3484, 0.2757, 0.4234], ["O", "4a", 0.4257, 0.392, 0.1439]], "relaxed_in": "r²SCAN+rVV10", "starting_structure": "a measured one from the Crystallography Open Database"}, "ground_state": {"method": "r²SCAN+rVV10", "program": "dft", "energy_above_hull_meV_per_atom": 128, "magnetic_order": "none"}, "run_times": {"this_property": ["HSE06 single point (32 atoms, 9 k-points): 11 s on 16 vCPUs (AMD EPYC).", "HSE06 DFPT permittivity and Born charges with their ground state (32 atoms, 9 k-points, further k-points of its own for the field's response): 45 s on 16 vCPUs (AMD EPYC).", "Together these used 15 vCPU-minutes."]}}